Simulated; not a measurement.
{"formula": "Hf2TeS6", "space_group": "C2/m", "property": "point defect", "of": {"defect": "Te vacancy"}, "method": {"name": "HSE06 supercell at one k-point, with the atoms held where r²SCAN+rVV10 left them after a search in PBEsol, and corrected for its size", "program": "VASP 6.6.1, with our DFT code for the band gap and the permittivities, and pydefect 0.10.1 for the correction"}, "notes": ["Charges from +2 to −4 were calculated, in a supercell of 54 atoms whose images lie 11.0 Å apart. There, at one mean-value k-point, away from Γ, VASP relaxed 50 defect structures with PBEsol, and then, with r²SCAN+rVV10, the best at each charge that the defect held. A relaxation stops, often at its first step in the second functional, once it is predicted to gain under 4 meV more in the first or 8 meV in the second, and that gain is counted. One that runs out of steps may have up to 50 meV left. The size correction (after Kumagai and Oba) uses a static permittivity of 5 to 137 by axis.", "VASP then ran HSE06 on seven of the defect's structures and on the perfect cell, with the atoms held. Those are the states that were stable in r²SCAN or might become so, and the hybrid hasn't tested any other charge. The valence-band top is the perfect cell's highest level, moved by r²SCAN's step from its k-point to the true top, and the gap of 1.8 eV is HSE06's by our DFT code. These values leave out spin–orbit coupling, which hardly changes the ground state's gap.", "Only the nearest neighbours are listed, so longer bonds may be left out.", "The remaining notes are on the crystal's structure and ground state.", "The gap in r²SCAN+rVV10 is typically 20 to 30% too narrow, by our tests."], "caution": "Some of these results are doubtful; see the notes after them.", "values": {"host_band_gap_eV": 1.75, "stable_charges": [2, 0, -2, -4], "transition_levels": [{"charges": "+2/0", "above_valence_band_eV": null, "below_conduction_band_eV": null}, {"charges": "0/-2", "above_valence_band_eV": 0.97, "below_conduction_band_eV": 0.79}, {"charges": "-2/-4", "above_valence_band_eV": null, "below_conduction_band_eV": null}]}, "structure": {"cell": {"a": 16.123, "b": 3.676, "c": 7.354, "beta": 102.36}, "sites": [["Hf", "4i", 0.3307, 0, 0.6625], ["Te", "2a", 0, 0, 0], ["S", "4i", 0.1673, 0, 0.0951], ["S", "4i", 0.1698, 0, 0.5785], ["S", "4i", 0.4932, 0, 0.7389]], "relaxed_in": "r²SCAN+rVV10", "starting_structure": "a calculated one from the Alexandria database"}, "ground_state": {"method": "r²SCAN+rVV10", "program": "our DFT code", "energy_above_hull_meV_per_atom": 71, "magnetic_order": "none"}, "notes_on_the_results": {"notes": ["A hybrid can put a charge's structures and spins in another order than r²SCAN+rVV10 does, and tends to favour bonds between anions. So any other one that r²SCAN+rVV10 had relaxed was to be repeated too, if by r²SCAN+rVV10's differences of energy it would come within 0.2 eV of being stable in HSE06, or within 0.8 eV where it has more such bonds than r²SCAN+rVV10's choice. None came so near.", "As the Fermi level rises through the gap, the defect's charge goes from +2 to 0, then −2, then −4. (0/−2) lies 0.97 eV above the valence-band top and 0.79 eV below the conduction-band bottom. It takes more than one electron at once (negative U), and there the charge −1 lies 0.44 eV higher.", "At a charge of −4, its 6 nearest S (at first 2.64 Å away) move about 0.05 Å outwards. At a charge of −2, its 6 nearest S (at first 2.64 Å away) move by up to 0.2 Å outwards and 0.8 Å inwards, and two S have formed a bond of 2.10 Å. At a charge of 0, one S atom nearby moves 2.1 Å towards the site, and then has 2 S at 2.09 Å. At a charge of +2, one S atom nearby moves 2.2 Å, into the empty site, and then has 2 S at 2.07 Å, and 5 atoms have between them formed 3 S–S bonds of 2.07 Å.", "At a charge of −2 or above, the vacancy's holes can bond the anions around it in many ways. So further starting structures brought those anions together, or moved one towards the empty site. The most promising new structures, if any, were also relaxed in r²SCAN+rVV10, and count where it finds them clearly lower. A still lower one isn't ruled out. Not every starting structure settled in the search for a distortion that traps a hole at a charge of −4, so a lower state at a charge of −3 may have been missed.", "At one or more charges, the potentials at the distant atoms, on which the correction for the supercell's size is aligned, disagree among themselves. So that correction is unusually uncertain there, and the values that it's likeliest to spoil aren't given."], "on_the_method": {"known_error": "This sort of defect wasn't checked systematically, but donors' levels deeper than 0.1 eV were 0.3 eV from measured ones on average, and anion vacancies' 0.5 eV."}}, "run_times": {"this_property": ["Our DFT code, r²SCAN single point, 2 runs (9 atoms): 9 s (36 k-points) and 13 s (200 k-points) on 4 vCPUs (AMD EPYC).", "Our DFT code, r²SCAN single point with band energies, 3 runs (9 atoms, 36 k-points): from 11 s (bands at 25 k-points) to 22 s (bands at 110 k-points) on 4 vCPUs (AMD EPYC), summing to 48 s.", "Our DFT code, HSE06 single point with band energies (9 atoms, 80 k-points, bands at 4 k-points): 97 s on 16 vCPUs (AMD EPYC).", "Our DFT code, r²SCAN single point with band energies (9 atoms, 96 k-points, bands at 4 k-points): 18 s on 4 vCPUs (Intel Xeon).", "Our DFT code, r²SCAN DFPT Γ-point phonons, permittivity and Born charges with their ground state (9 atoms, 80 k-points, further k-points of its own for the field's response): 38 s on 16 vCPUs (AMD EPYC).", "Our DFT code, r²SCAN DFPT Γ-point phonons with their ground state (9 atoms, 288 k-points): 74 s on 16 vCPUs (Intel Xeon).", "pydefect, finite-size charge corrections, 58 runs: 2 to 8 s each on 4 vCPUs, summing to 3.3 min.", "Its runs, timed or not, include those on the perfect crystal, and the semilocal search for the defect's structures."]}}